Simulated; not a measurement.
{"formula": "Ca2LaMoO6", "space_group": "P-1", "property": "a calculation that gave no result", "of": {"calculation": "magnetocrystalline anisotropy", "settings": {"functional": "r2SCAN", "self-consistent": false}}, "method": {"name": "magnetocrystalline anisotropy, for the crystal as relaxed in r²SCAN+U (U = 2.7 eV on Mo)", "program": "dft"}, "notes": ["The remaining notes are on the crystal's structure and ground state.", "The gap in r²SCAN+U may be too narrow, but a U on Mo or W can also open a gap in a crystal that is really a metal.", "r²SCAN+U can choose the wrong magnetic order, or give one to a crystal that really has none.", "A U can give moments to a compound with one d electron that really has none, as it does the metal SrVO₃, and VO₂, whose ions really pair."], "structure": {"cell": {"a": 5.597, "b": 5.608, "c": 6.354, "alpha": 90.33, "beta": 115.72, "gamma": 119.41}, "sites": [["Ca", "2i", 0.4031, 0.1967, 0.6074], ["La", "1a", 0, 0, 0], ["Mo", "1g", 0, 0.5, 0.5], ["O", "2i", 0.0684, 0.2339, 0.6974], ["O", "2i", 0.1265, 0.3834, 0.3039], ["O", "2i", 0.4603, 0.8278, 0.7032]], "relaxed_in": "r²SCAN+U (U = 2.7 eV on Mo)", "starting_structure": "a calculated one from the Alexandria database"}, "ground_state": {"method": "r²SCAN+U", "program": "dft", "energy_above_hull_meV_per_atom": 96, "magnetic_order": "antiferromagnetic"}, "notes_on_the_results": {"notes": ["The anisotropy is not settled, since second variation couldn't be solved, and self-consistent runs alone aren't made for an order of so low a symmetry. The finest k-mesh has 75 points, with a smearing of 0.05 eV."]}, "run_times": {"this_calculation": ["r²SCAN single point with force-theorem magnetic anisotropy, stopped by an error (20 atoms, 32 k-points, spin-polarised): 39 s on 16 vCPUs (AMD EPYC).", "r²SCAN single point, 2 runs (20 atoms, spin-polarised): 31 s (32 k-points) and 40 s (75 k-points) on 16 vCPUs (AMD EPYC).", "pymatgen, Ewald sums of magnetic dipoles: 1 s on 4 vCPUs (AMD EPYC).", "Together these used 29 vCPU-minutes."]}}